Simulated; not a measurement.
{"formula": "ZrTaSb", "space_group": "I4/mmm", "property": "surface energy and work function", "of": {"face": "(1 0 1)", "termination": "half a plane of Ta, with Sb at 0.55 Å beneath it as cut"}, "method": {"name": "r²SCAN on a slab", "program": "dft", "known_error": "In our r²SCAN tests, work functions were 0.2 eV too low on average and up to 0.7 (37 faces of 16 crystals), and five elements' mean surface energies within 21% of measurement; compounds' are untested."}, "notes": ["The surface stress is rough: in our test on one face of a metal, it went from 0.8 to 1.9 N/m with the mesh and the thickness.", "The cut leaves half of one plane on each side, and a face that ends in a whole plane can have very different values.", "The cut breaks 12.6 Ta–Sb (2.92 Å), 12.6 Zr–Sb (2.94 Å), 6.3 Ta–Ta (2.91 Å) and 6.3 Zr–Ta (3.20 Å) bonds per nm², for the two new faces together.", "The slab is bare and stoichiometric. A learned potential (PET-OMat) chose its cut and starting positions, from which r²SCAN relaxed it, with its middle held. A reconstruction may have been missed, and no other thickness was tried.", "The values leave out spin–orbit coupling."], "structure": {"cell": {"a": 4.115, "c": 14.929}, "sites": [["Zr", "4e", 0, 0, 0.1646], ["Ta", "4c", 0, 0.5, 0], ["Sb", "4e", 0, 0, 0.3613]], "relaxed_in": "r²SCAN", "starting_structure": "a calculated one, made by putting other elements into a structure from the Materials Project or the Crystallography Open Database and relaxing it with the learned potential PET-OMat", "slab": {"atoms": 48, "thickness_A": 15.9, "surface_cell": {"a": 8.01, "b": 8.23, "gamma": 75.1}}}, "values": {"surface_energy_J_per_m2": 1.85, "work_function_eV": 4.2, "tensile_surface_stress_averaged_over_directions_N_per_m": 0.9, "outer_atoms_move_out_from_slab_middle_A": {"Ta": -0.6}}, "ground_state": {"method": "r²SCAN", "program": "dft", "energy_above_hull_meV_per_atom": 13, "magnetic_order": "none"}, "notes_on_the_results": {"notes": ["Another cut of this face gives 1.89 J/m², as the mean of its two sides."]}, "run_times": {"this_property": ["The learned potential PET-OMat, first guess at the structure, which DFT may not use (6 atoms): 14 s on 4 vCPUs (AMD EPYC).", "The learned potential PET-OMat, screening and relaxations of candidate slabs, 3 runs (at most 112 atoms): from 43 s (1 face) to 1.8 min (12 faces) on 16 vCPUs, summing to 3.5 min.", "r²SCAN relaxation in a fixed cell (12 atoms, 81 k-points, cell with vacuum, 5 steps): 49 s on 4 vCPUs (Intel Xeon Platinum 8175M).", "r²SCAN relaxation in a fixed cell, 4 runs (cell with vacuum, 6 steps): from 94 s (30 atoms, 49 k-points) to 3.3 min (48 atoms, 25 k-points) on 16 vCPUs (Intel Xeon), summing to 9.9 min.", "r²SCAN single point, 3 runs: from 24 s (12 atoms, 196 k-points, cell with vacuum) to 3.0 min (6 atoms, 1,666 k-points) on 4 vCPUs (Intel Xeon), summing to 5.8 min.", "r²SCAN single point, 6 runs: from 67 s (12 atoms, 920 k-points) to 2.8 min (48 atoms, 49 k-points, cell with vacuum) on 16 vCPUs, summing to 10 min.", "r²SCAN single point (6 atoms, 1,764 k-points): 36 s on 4 vCPUs (Intel Xeon 6975P-C).", "Together these used 6.8 vCPU-hours.", "These runs were for 5 cuts of its faces together."]}}